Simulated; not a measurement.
{"formula": "Sc2Mg2IrIn6", "space_group": "P4/mmm", "property": "optical response and colour of a metal", "method": {"name": "r²SCAN", "program": "dft", "known_error": "In our tests on 21 metals, its reflectance near 633 nm missed the measured one by 4 percentage points in the median, but by 19 to 28 in copper, TiN and AuAl₂, and in an earlier test by 38 in VN."}, "notes": ["The spectrum is that of independent particles, without local fields or spin–orbit coupling. The free electrons' damping isn't calculated, but taken as 0.1 eV. The transitions between bands are smeared by 0.1 eV, and their lifetimes, which would smooth peaks and dips, are left out.", "A reflectance is a flat surface's at normal incidence, and the colour is that of its mirror reflection in daylight. They and ε are means over polarisations. The film is free-standing and has that mean ε, and the sunlight is AM1.5G. The sphere is far smaller than the wavelength, and a value for a range is a mean over photon energy.", "The lowest plasmon is taken as the first energy at which ε₁ rises through zero with an ε₂ under 2, or under 5 if that zero is sharp. The strongest peak of energy loss can lie far higher. Over 8 eV ε₁ often grazes zero, so the plasmon can be many eV wide, and another zero could have counted. Its energy hasn't been tested against measurement."], "values": {"unscreened_plasma_energy_of_free_electrons_eV": 4.1, "least_unscreened_plasma_energy_over_polarisations_eV": 2.88, "polarisation_of_plasmon_and_onset": "across c", "lowest_plasmon_eV": 12.71, "interband_onset_eV": null, "reflectance_percent": {"450 nm": 51, "550 nm": 58, "633 nm": 60, "650 nm": 60}, "permittivity_at_633_nm": {"ε1": -4.4, "ε2": 22}, "interband_ε2": {"0.5 eV": 61, "0.75 eV": 47, "1 eV": 31, "1.25 eV": 29, "1.5 eV": 33, "2 eV": 22, "3 eV": 14, "5 eV": 7.1}, "plasmonic_quality_−ε1/ε2_at_633_nm": 0.2, "colour_CIELAB": {"L*": 80, "a*": 1, "b*": 6, "C*": 6}, "sunlight_absorbed_by_an_opaque_piece_percent": 40, "daylight_through_a_10_nm_film_percent": 25, "width_of_hyperbolic_range_eV": 0.0, "absorption_of_a_small_sphere_in_water_um2_per_um3": {"400 to 700 nm": 16, "700 to 1350 nm": 4.8}, "mean_interband_ε2_from_800_to_2500_nm": 39}, "structure": {"cell": {"a": 4.551, "c": 11.537}, "sites": [["Sc", "2g", 0, 0, 0.3088], ["Mg", "2h", 0.5, 0.5, 0.3179], ["Ir", "1a", 0, 0, 0], ["In", "2e", 0, 0.5, 0.5], ["In", "4i", 0, 0.5, 0.1319]], "relaxed_in": "r²SCAN", "starting_structure": "a calculated one, made by putting other elements into a structure from the Materials Project or the Crystallography Open Database and relaxing it with the learned potential PET-OMat"}, "ground_state": {"method": "r²SCAN", "program": "dft", "energy_above_hull_meV_per_atom": 18, "magnetic_order": "none"}, "notes_on_the_results": {"notes": ["The free electrons' plasma energy is 4.10 eV (4.6 across c and 2.9 along c). The plasmon is given for light polarised across c, where the crystal conducts best. That polarisation's ε₁ first rises through zero at 1.18 eV, but with an ε₂ of 27 that is too damped to count as a plasmon. The lowest zero that is sharp, or has little loss, is the plasmon at 12.71 eV.", "For light polarised across c, the ε₂ of the transitions between bands is already over 1 at 0.3 eV, the lowest energy that is looked at, so no onset is given. A clear window, in which it stays under 1 just above the plasmon, is looked for only where the plasmon lies under 5 eV.", "At 633 nm, depending on the polarisation, it reflects 58% across c and 65% along c, a contrast of 7 points.", "The absorption of a small sphere of it in water has no strong, clear peak between 0.5 and 5 eV, but rises to 75 μm² per μm³ by 5 eV. The sphere's plasmon needs ε₁ near −3.5 and a small ε₂.", "From 3.06 eV to 3.45 eV, ε₁ is negative for one polarisation and positive for another, and that is the widest of several such stretches. But to count as hyperbolic it has to be larger in size than ε₂ in both, and no such range is 0.05 eV wide. Within that stretch it comes nearest at 3.28 eV, where ε is −1.7 + 15i across c and 0.44 + 13i along c."]}, "run_times": {"this_property": ["r²SCAN single point with independent-particle optics (11 atoms, 256 k-points, 128-point k-mesh for the optics, 154 bands, k·p interpolation between the k-points): 96 s on 4 vCPUs (AMD EPYC)."]}}